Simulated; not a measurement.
{"formula": "Sc11Ge10", "space_group": "I4/mmm", "property": "Bader charges", "method": {"name": "r²SCAN, with Bader's analysis of the density", "program": "our DFT code", "known_error": "In our tests on over 100 crystals, our DFT code's and VASP's mean charges of an element differed by 0.01 e in the median, and by about 0.3 e at most, in perchlorates, where our DFT code's match a calculation with all the electrons."}, "notes": ["Sites are numbered by element in the order of the structure's list, and are given only where an element's atoms differ by 0.05 e or more.", "A Bader charge is not an oxidation state: in a salt it's usually smaller, and in an alloy it also counts how the atoms share the space.", "Our own script averages the atoms' charges, and gives any maximum of the density on a bond between two like atoms of a non-metal or metalloid to those atoms.", "Electrons between the atoms, as in an electride, count as an atom's unless the density has a maximum there."], "values": {"mean_charges_e": {"Sc": 1.5, "Ge": -1.65}, "charges_of_unlike_sites_e": {"Sc1": 1.47, "Sc2": 1.53, "Sc3": 1.52, "Sc4": 1.47, "Ge1": -2.04, "Ge2": -2.13, "Ge3": -0.98, "Ge4": -1.97, "Ge5": -1.61}, "mean_basin_volumes_Å3": {"Sc": 11.9, "Ge": 27.3}}, "structure": {"cell": {"a": 10.276, "c": 15.308}, "sites": [["Sc", "4e", 0, 0, 0.3372], ["Sc", "8h", 0.1762, 0.1762, 0], ["Sc", "16n", 0, 0.2521, 0.1895], ["Sc", "16n", 0, 0.3282, 0.3984], ["Ge", "4d", 0, 0.5, 0.25], ["Ge", "4e", 0, 0, 0.1158], ["Ge", "8h", 0.3754, 0.3754, 0], ["Ge", "8i", 0.3564, 0, 0], ["Ge", "16m", 0.2069, 0.2069, 0.3213]], "relaxed_in": "r²SCAN", "starting_structure": "a calculated one from the Materials Project"}, "ground_state": {"method": "r²SCAN", "program": "our DFT code", "energy_above_hull_meV_per_atom": 17, "magnetic_order": "none"}, "run_times": {"this_property": ["Our DFT code, r²SCAN single point with Bader charges (42 atoms, 5×5×5 k-mesh): 41 s on 16 vCPUs (AMD EPYC)."]}}